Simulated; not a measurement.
{"formula": "CaMgSn", "space_group": "P4/nmm", "property": "orbital make-up of the electronic states", "method": {"name": "r²SCAN, with Löwdin's projections of the states", "program": "our DFT code", "known_error": "In our tests on 61 crystals, our DFT code and VASP agreed within 0.05 eV on a centre and 1 point on a share nine times in ten, but another choice of orbitals often changes a share by 10 to 60% of itself, and typically moves a centre by 0.1 eV, or by 0.3 for an early metal's d and 0.7 for a metal's p."}, "notes": ["Our DFT code projects the states on free atoms' orbitals, made orthogonal by Löwdin's method, and our own script averages over energy, so counts and shares are approximate.", "A shell's centre is the mean energy of the middle 80% of its filled states, over all its element's atoms, and its marks are the means around their 10% and 90% points. Its count includes its share of the bonds, so a formally empty shell has one too.", "Energies are from the valence-band top, and states are counted down to −17 eV. A shell may have gaps between its marks, so its centre is a mean and needn't be a level. Weight in a distant band can pull a mark far out, and the centre too.", "The shares of the highest filled and the lowest empty state are means over any states that are degenerate with them. Those within 0.3 eV can differ, since a flatter band nearby can outweigh that state.", "The rest of the states lies in shells that aren't named, such as most elements' outer s, or in no orbital, as between the atoms. At the lowest empty state it is so large that the named shells are a poor description. Most metals' empty p shells aren't projected on, so their neighbours' counts and shares take in part of that weight.", "The empty d shell of Ca is projected on for the shares, and not for the counts.", "The d shell of Ca is wide enough to take in part of the neighbours' states, so its weight in the filled states can be too high.", "These states are calculated without spin–orbit coupling, which would split Sn 5p, and could mix or swap the make-up of the band edges."], "caution": "The crystal's structure or ground state is in some doubt; see the notes after the results.", "structure": {"origin_choice": 2, "cell": {"a": 4.624, "c": 7.708}, "sites": [["Ca", "2c", 0.25, 0.25, 0.3399], ["Mg", "2a", 0.75, 0.25, 0], ["Sn", "2c", 0.25, 0.25, 0.761]], "relaxed_in": "r²SCAN", "starting_structure": "a calculated one from the Alexandria database"}, "values": {"filled_shells": {"Sn 5s": {"electrons_per_atom": 1.7, "centre_eV": -7.5, "lower_mark_eV": -8.4, "upper_mark_eV": -4.6}, "Sn 5p": {"electrons_per_atom": 4.5, "centre_eV": -2.12, "lower_mark_eV": -3.9, "upper_mark_eV": -0.8}}, "shares_within_0.3_eV_of_the_valence_band_top_percent": {"Sn 5p": 82, "Ca 3d": 14, "Sn 5s": 1, "the rest": 4}, "shares_within_0.3_eV_of_the_conduction_band_bottom_percent": {"Ca 3d": 52, "Sn 5p": 8, "Sn 5s": 1, "the rest": 39}, "shares_of_the_highest_filled_state_percent": {"Sn 5p": 80, "Ca 3d": 17, "the rest": 3}, "shares_of_the_lowest_empty_state_percent": {"Ca 3d": 44, "Sn 5p": 6, "Sn 5s": 1, "the rest": 49}}, "ground_state": {"method": "r²SCAN", "program": "our DFT code", "energy_above_hull_meV_per_atom": 24, "magnetic_order": "none"}, "notes_on_the_results": {"notes": ["The remaining notes are on the crystal's structure and ground state.", "The crystal lies 24 meV per atom above another structure of this formula, a measured one (COD 1539684) in space group Pnma.", "In r²SCAN, a gap as narrow as this crystal's is often half the real one, or less.", "Spin–orbit coupling takes the ground state's density of states at the Fermi level from 0.00 to 0.03 per eV per atom."]}, "run_times": {"this_property": ["Our DFT code, r²SCAN single point with density of states, 2 runs (6 atoms, 196 k-points, 1,152-point k-mesh for the density of states): 14 s each on 4 vCPUs (AMD EPYC).", "Of these, the runs added for the analysis of the shells (methods run: r²SCAN) used 56 vCPU-seconds.", "Of these, the runs added for the analysis of the band edges (methods run: r²SCAN) used 56 vCPU-seconds.", "A calculation may also rest on runs that weren't added for it."]}}